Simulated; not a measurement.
{"formula": "MgZnSeS", "space_group": "R3m", "property": "point defect", "of": {"defect": "F on S's site"}, "method": {"name": "r²SCAN supercell at one k-point, searched from several starting structures in PBEsol, corrected for its size, and set against HSE06's band edges", "program": "VASP 6.6.1, with our DFT code for the band edges and the permittivity, and pydefect 0.10.1 for the correction"}, "notes": ["Charges from +1 to −1 were calculated, in a supercell of 48 atoms whose images lie 10.6 Å apart. There, at one mean-value k-point, away from Γ, VASP relaxed twelve defect structures with PBEsol, and then, with r²SCAN, the best at each charge that the defect held. A relaxation stops, often at its first step in the second functional, once it is predicted to gain under 4 meV more in the first or 8 meV in the second, and that gain is counted. One that runs out of steps may have up to 50 meV left. The size correction (after Kumagai and Oba) uses a static permittivity of 7.6 to 7.9 by axis.", "The remaining notes are on the crystal's structure and ground state.", "The gap in r²SCAN is typically 20 to 30% too narrow, by our tests."], "caution": "Some of these results are doubtful; see the notes after them.", "values": {"host_band_gap_eV": 3.02, "stable_charges": [1, -1], "further_charges_may_be_stable": true, "transition_levels": [{"charges": "+1/-1", "above_valence_band_eV": 2.47, "below_conduction_band_eV": 0.55}], "formation_energy_with_fermi_level_at_valence_band_top_eV": {"+1": -0.28, "0": 2.25, "-1": 4.67}, "formation_energy_with_fermi_level_in_mid_gap_eV": 1.23, "growth_for_these_energies": {"favours_the_defect": "most", "chemical_potentials_from_elements_at_0_K_eV": {"F": -5.13, "S": -2.11}, "in_equilibrium_with": ["the phases into which the crystal would decompose, in its place", "elemental Zn", "solid MgS from the Materials Project", "solid ZnSe from the Materials Project", "solid MgF₂ from the Materials Project", "solid MgSe from the Materials Project"]}, "capture_of_a_carrier": {"charge_before": -1, "captures": "hole", "zero_phonon_line_eV": 2.41, "relaxation_energy_eV": 0.98, "mean_phonon_energy_meV": 27, "huang_rhys_factor": 36.8, "classical_barrier_to_nonradiative_capture_eV": 0.53, "emission_peak_if_radiative_eV": 1.43, "emission_width_at_300_K_eV": 0.55}}, "structure": {"cell": {"a": 4.011, "c": 19.619}, "sites": [["Mg", "3a", 0, 0, 0], ["Zn", "3a", 0, 0, 0.4923], ["Se", "3a", 0, 0, 0.8683], ["S", "3a", 0, 0, 0.3731]], "relaxed_in": "r²SCAN", "starting_structure": "a calculated one from the Alexandria database"}, "ground_state": {"method": "r²SCAN", "program": "our DFT code", "energy_above_hull_meV_per_atom": 26, "magnetic_order": "none"}, "notes_on_the_results": {"notes": ["Aligned by the mean electrostatic potential, HSE06's valence-band top lies 0.36 eV below r²SCAN's, and its conduction-band bottom 0.13 eV above r²SCAN's, whose gap is 2.53 eV with the supercell's settings. Unless it is said below, a deep level stays put while those edges move, so its depth changes by that edge's shift.", "The level (+1/−1) takes more than one electron at once, but there the charge 0 lies 0.06 eV higher, so near that a negative U isn't shown.", "At a charge of +1, it has 3 Mg at 2.13 Å, where S had 1 Zn at 2.34 Å and 3 Mg at 2.44 Å (of which 1 Zn is now 3.61 Å away), and lies 0.6 Å off the site, and one Zn atom has moved 0.7 Å away from the defect's site. At a charge of −1, it has 3 Mg at 2.01 to 2.10 Å, where S had 1 Zn at 2.34 Å and 3 Mg at 2.44 Å (of which 1 Zn is now 3.05 Å away), and lies 1.2 Å off the site.", "These energies put the crystal 26 meV per atom above its competing phases of other formulas, which is within the functional's error, so it is taken as level with them, which narrows the chemical potentials' range or fixes them.", "At a charge of −1 the defect can capture a hole from the valence-band top, which frees 2.41 eV. The atoms then move, by 4.9 amu^½ Å in mass-weighted distance, and give 0.98 eV to phonons, so the emission peaks at 1.43 eV. Of that relaxation, 0.14 eV is the correction for the cell's size, mostly for the ions' polarisation beyond it. The motion and its forces are only those within the cell. By the forces that set off that motion, the phonons' mean energy is 27 meV, and so the Huang–Rhys factor is 37. That makes the band 0.38 eV wide at half its height in the cold, and 0.55 eV at 300 K. The two states' parabolas cross 0.53 eV up, which is the classical barrier to capture without light. Any error in HSE06's gap passes into these energies. This capture is at the level (0/−1), 2.41 eV above the valence-band top and 0.61 eV below the conduction-band bottom. That isn't among the levels above, since the state at a charge of 0 misses being stable by 0.06 eV where it comes nearest. In that state, with one unpaired electron and 42% of the atoms' spin on one Zn, it has 3 Mg at 2.08 Å, where S had 1 Zn at 2.34 Å and 3 Mg at 2.44 Å (of which 1 Zn is now 3.14 Å away), and lies 0.8 Å off the site. Stiff modes rule the phonons' mean energy, so the Huang–Rhys factor is a lower bound. In our tests in GaN, this method's emission peaks were 0.15 to 0.9 eV too low.", "F₂ is taken as no richer than at 1000 K and 1 bar, and all else is at 0 K. With the Fermi level less than 0.28 eV above the valence-band top its energy is below zero, so it would form until it had pushed the Fermi level back.", "Only the nearest neighbours are listed, so longer bonds may be left out. HSE06 often makes so wide a gap too narrow, by a few tenths of an eV or, in the widest, by over 2 eV, so levels may lie further from one edge or both than is given, and one just inside the true gap may be missed. The edges' error also passes into the formation energies of charged states, and of those with a shallow or localised carrier."], "on_the_method": {"known_error": "Twenty donors' levels were 0.15 eV from measured ones on average, but the seven deeper than 0.1 eV were 0.4 off and the worst 1.4; formation energies were 0.5 eV off for Schottky and Frenkel pairs, nearly all in halides, and a like calculation of neutral oxygen vacancies was 0.8 eV off."}}, "run_times": {"this_property": ["Our DFT code, r²SCAN single point (4 atoms, 108 k-points): 4 s on 4 vCPUs (AMD EPYC).", "Our DFT code, HSE06 single point (4 atoms, 108 k-points): 11 s on 16 vCPUs (AMD EPYC).", "Our DFT code, r²SCAN single point with band energies (4 atoms, 196 k-points, bands at 4 k-points): 5 s on 4 vCPUs (AMD EPYC).", "Our DFT code, r²SCAN DFPT Γ-point phonons, permittivity and Born charges with their ground state (4 atoms, 196 k-points, further k-points of its own for the field's response): 27 s on 4 vCPUs (AMD EPYC).", "pydefect, finite-size charge corrections, 15 runs: 2 to 4 s each on 4 vCPUs (AMD EPYC), summing to 44 s.", "Its runs, timed or not, include those on the perfect crystal, and any on an element, but not those behind its hull of competing phases."]}}